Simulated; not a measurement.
{"formula": "AgMnHF6", "space_group": "P1", "property": "relaxed structure and formation energy", "method": {"name": "r²SCAN+U (U = 1.7 eV on Mn)", "program": "dft", "known_error": "On oxides and halides with a U in our tests, it missed measured formation enthalpies by 0.03 eV per atom and volumes by 1% on average. Its competing phases and elements may have used any of our builds. Put on one zero, their energies agreed within 0.13 meV per atom in nine of ten, but about one magnetic run in fifty ended in another state."}, "notes": ["A learned potential took the relaxation's first steps, and DFT finished it. No distortion of lower symmetry was looked for, except any that an order of spins or orbitals brings, so the crystal may be unstable against one.", "The hull is built from a list of measured and predicted phases of these elements, in the same method. Most of those were relaxed by a learned potential and then loosely by DFT, which in a few left the potential's cell as it was.", "The energies of the metals with a U, and of O₂, F₂ and Cl₂, each have a shift that is fitted to measured formation enthalpies.", "In our tests on fluorides of Cr and Co, the method favoured the metal's higher valence by about 0.2 eV per metal atom, which bears on the energy above the hull.", "A label such as F1 counts that element's sites, in the structure's order.", "Our list of phases has no other structure of this formula, so none was compared.", "r²SCAN+U can choose the wrong magnetic order, or give one to a crystal that really has none."], "caution": "Some of these results are doubtful; see the notes after them.", "structure": {"cell": {"a": 4.957, "b": 5.051, "c": 5.051, "alpha": 100.43, "beta": 115.34, "gamma": 89.71}, "sites": [["Ag", "1a", 0, 0, 0], ["Mn", "1a", 0.3502, 0.4798, 0.6742], ["H", "1a", 0.8506, 0.5184, 0.2063], ["F", "1a", 0.0704, 0.237, 0.6442], ["F", "1a", 0.3141, 0.7109, 0.9857], ["F", "1a", 0.3661, 0.2639, 0.3412], ["F", "1a", 0.6239, 0.7318, 0.6808], ["F", "1a", 0.6934, 0.3088, 0.9762], ["F", "1a", 0.9898, 0.67, 0.3609]], "relaxed_in": "r²SCAN+U (U = 1.7 eV on Mn)", "before_relaxation": {"source": "a calculated one from the Alexandria database", "space_group": "P1", "cell": {"a": 5.069, "b": 5.098, "c": 5.227, "alpha": 99.84, "beta": 115.9, "gamma": 90.32}, "sites": [["Ag", "1a", 0, 0, 0], ["Mn", "1a", 0.3488, 0.484, 0.6749], ["H", "1a", 0.8536, 0.5113, 0.1992], ["F", "1a", 0.0708, 0.2424, 0.6571], ["F", "1a", 0.3217, 0.7242, 0.9797], ["F", "1a", 0.3627, 0.2569, 0.352], ["F", "1a", 0.6295, 0.7309, 0.6758], ["F", "1a", 0.6956, 0.3132, 0.9853], ["F", "1a", 0.9969, 0.6663, 0.3555]]}}, "values": {"formation_energy_eV_per_atom": -2.024, "energy_above_hull_meV_per_atom": 40, "band_gap_eV": 0.26, "gap_is_direct": true, "least_direct_gap_eV": 0.26, "density_g_per_cm3": 4.12, "volume_Å3_per_atom": 12.45, "magnetic_order": "ferrimagnetic", "kind_of_order_is_decided_in_this_method": true, "net_moment_μB_per_formula_unit": 3.0, "dimensions_of_bonding": 3, "is_polar": true, "nearest_neighbours_Å": {"H–F": 1.0, "Mn–F": 1.79, "Ag–F": 2.13}, "neighbours": {"Ag": "6 F (4 at 2.13 to 2.16 and 2 at 2.47 to 2.70 Å) [AgF₆ octahedron, uneven bonds, angles 75 to 111°; 1 more F at 3.13 Å]", "Mn": "6 F at 1.79 to 2.18 Å [MnF₆ octahedron, uneven bonds, angles 87 to 94°]", "H": "1 F at 1.00 Å, facing 1 F at 1.37 Å (F–H···F 171°)", "F1": "1 Mn at 1.79 Å and 1 Ag at 2.47 Å (Mn–F–Ag 134°)", "F2, F3 and F4": "1 Mn at 1.85 to 1.86 Å and 1 Ag at 2.13 to 2.14 Å (Mn–F–Ag 124 to 139°)", "F5": "1 H at 1.37 Å (bonded to another atom), 1 Mn at 2.05 Å and 1 Ag at 2.16 Å (Mn–F–Ag 142°)", "F6": "1 H at 1.00 Å, 1 Mn at 2.18 Å and 1 Ag at 2.70 Å (Mn–F–Ag 131°)"}, "shortest_distances_of_other_pairs_Å": {"Ag–Mn": 3.53}, "lowest_mixture_of_other_formulas": [{"formula": "Ag2MnF6", "space_group": "P4_2/mnm", "share_of_atoms": 0.333, "formation_energy_eV_per_atom": -2.002, "structure_is_from": "OQMD"}, {"formula": "AgMnF6", "space_group": "P-1", "share_of_atoms": 0.296, "formation_energy_eV_per_atom": -2.082, "structure_is_from": "our own calculations"}, {"formula": "HF", "space_group": "Cmc2_1", "share_of_atoms": 0.222, "formation_energy_eV_per_atom": -1.657, "structure_is_from": "our own calculations"}, {"formula": "MnF3", "space_group": "C2/c", "share_of_atoms": 0.148, "formation_energy_eV_per_atom": -2.774, "structure_is_from": "the Materials Project"}], "energy_above_that_mixture_meV_per_atom": 40}, "notes_on_the_results": {"notes": ["Through its 6 F, Ag shares corners with 6 Mn. Through its 6 F, Mn shares corners with 6 Ag.", "The formation energy is relative to fcc Ag, Mn's fitted energy, H₂ molecules and F₂'s fitted energy.", "Occupations of the d shells' natural orbitals, out of 1 for each spin, with U = 1.7 eV on Mn: Mn, majority 0.99 × 3, 0.90, 0.38 and minority 0.23, 0.13, 0.10, 0.08, 0.06.", "The electrons with a U may settle in several states, and this is the lowest that a search found in this cell.", "The band gap is direct, at the zone-boundary point k = (0, 0, 0.5). Both edges of the gap belong to the majority spin. Here k is in the reciprocal axes of the conventional cell.", "The crystal has moments on Ag, which has no U, and in our tests on such compounds so narrow a gap in r²SCAN+U was typically a seventh of HSE06's."]}, "run_times": {"relaxation_and_ground_state": ["The learned potential PET-OMat, first guess at the structure, which DFT may not use (9 atoms): 9 s on 4 vCPUs (Intel Xeon).", "r²SCAN+U single point, 4 runs (9 atoms, spin-polarised): from 13 s (48 k-points, light settings) to 50 s (100 k-points) on 4 vCPUs (Intel Xeon), summing to 1.8 min.", "r²SCAN+U single point, 32 runs (spin-polarised): from 7 s (9 atoms, 180 k-points, light settings) to 57 s (9 atoms, 336 k-points) on 16 vCPUs, summing to 11 min.", "r²SCAN+U search for the lowest filling of the orbitals, 2 runs (9 atoms, 3×3×3 k-mesh, spin-polarised, light settings): 15 to 26 s each on 4 vCPUs (Intel Xeon).", "r²SCAN+U relaxation, 3 runs (spin-polarised): from 34 s (9 atoms, 336 k-points, 9 steps) to 61 s (18 atoms, 96 k-points, 10 steps) on 16 vCPUs, summing to 2.5 min.", "r²SCAN+U single point with band energies, 3 runs (9 atoms, 336 k-points, spin-polarised): from 22 s (bands at 22 k-points) to 35 s (bands at 578 k-points) on 16 vCPUs (Intel Xeon), summing to 89 s.", "Together these used 4.2 vCPU-hours."]}}